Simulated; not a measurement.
{"formula": "KH2PO3S", "space_group": "Cm", "property": "Raman spectrum", "method": {"name": "harmonic modes at Γ, from force constants, Born charges and Raman tensors by perturbation theory in r²SCAN, with Placzek's formula for a powder's areas at 532 nm and 300 K, off resonance", "program": "The DFT code, with our own scripts for the modes, their symmetries and their areas", "known_error": "In our tests on 40 insulators, half of 110 measured Raman lines were met within 1.4%, and nine in ten within 7%; the line of largest area was the one that is measured strongest in 8 of 10 crystals (whose spectra we took from memory), and no efficiency was set against a measured one."}, "notes": ["Strongest means of largest area. Widths aren't calculated, and a narrow line may stand taller.", "Only a few kinds of bond are examined in naming a mode's motion, so it may also stretch others.", "The remaining notes are on the crystal's structure and ground state.", "The gap in r²SCAN is typically 20 to 30% too narrow, by our tests."], "caution": "Some of these results are doubtful; see the notes after them.", "values": {"lines_allowed_by_symmetry": 21, "strongest_line_cm-1": 640, "strongest_line_percent_of_area": 23, "strongest_line_efficiency_1e-9_per_cm_per_sr": 56, "total_efficiency_1e-9_per_cm_per_sr": 240, "lines": [{"frequency_cm-1": 88, "symmetry": "A′", "area_percent_of_strongest": 4, "kinetic_energy_and_motion": "K 71%"}, {"frequency_cm-1": 102, "symmetry": "A″", "area_percent_of_strongest": 8, "kinetic_energy_and_motion": "K 63%, O 24%"}, {"frequency_cm-1": 138, "symmetry": "A′", "area_percent_of_strongest": 34, "kinetic_energy_and_motion": "S 67%, K 20%; turns H₂PO₃S groups"}, {"frequency_cm-1": 147, "symmetry": "A″", "area_percent_of_strongest": 18, "kinetic_energy_and_motion": "S 65%, O 22%; turns H₂PO₃S groups"}, {"frequency_cm-1": 151, "symmetry": "A′", "area_percent_of_strongest": 11, "kinetic_energy_and_motion": "K 58%, O 28%"}, {"frequency_cm-1": 166, "symmetry": "A″", "area_percent_of_strongest": 6, "kinetic_energy_and_motion": "O 100%; turns H₂PO₃S groups"}, {"frequency_cm-1": 350, "symmetry": "A′", "area_percent_of_strongest": 15, "kinetic_energy_and_motion": "O 95%; bends H₂PO₃S groups"}, {"frequency_cm-1": 353, "symmetry": "A″", "area_percent_of_strongest": 25, "kinetic_energy_and_motion": "O 76%; bends H₂PO₃S groups"}, {"frequency_cm-1": 418, "symmetry": "A′", "area_percent_of_strongest": 5, "kinetic_energy_and_motion": "O 67%, P 24%; bends H₂PO₃S groups"}, {"frequency_cm-1": 448, "symmetry": "A′", "area_percent_of_strongest": 77, "kinetic_energy_and_motion": "O 52%, S 39%; bends H₂PO₃S groups"}, {"frequency_cm-1": 461, "symmetry": "A″", "area_percent_of_strongest": 9, "kinetic_energy_and_motion": "O 71%, P 24%; bends H₂PO₃S groups"}, {"frequency_cm-1": 640, "symmetry": "A′", "area_percent_of_strongest": 100, "kinetic_energy_and_motion": "P 47%, S 28%, O 22%; stretches P–S"}, {"frequency_cm-1": 903, "symmetry": "A″", "area_percent_of_strongest": 4, "kinetic_energy_and_motion": "H 56%, O 31%"}, {"frequency_cm-1": 908, "symmetry": "A′", "area_percent_of_strongest": 12, "kinetic_energy_and_motion": "O 70%, P 27%; stretches P–O symmetrically"}, {"frequency_cm-1": 942, "symmetry": "A″", "area_percent_of_strongest": 7, "kinetic_energy_and_motion": "H 42%, O 36%, P 22%; stretches P–O antisymmetrically"}, {"frequency_cm-1": 953, "symmetry": "A′", "area_percent_of_strongest": 14, "kinetic_energy_and_motion": "H 36%, O 35%, P 29%; stretches P–O"}, {"frequency_cm-1": 1013, "symmetry": "A′", "area_percent_of_strongest": 4, "kinetic_energy_and_motion": "H 64%, O 29%; bends H₂PO₃S groups"}, {"frequency_cm-1": 1202, "symmetry": "A″", "area_percent_of_strongest": "<1", "kinetic_energy_and_motion": "H 94%; bends H₂PO₃S groups"}, {"frequency_cm-1": 1276, "symmetry": "A′", "area_percent_of_strongest": 5, "kinetic_energy_and_motion": "H 91%; bends H₂PO₃S groups"}, {"frequency_cm-1": 2582, "symmetry": "A″", "area_percent_of_strongest": 40, "kinetic_energy_and_motion": "H 93%; stretches O–H"}, {"frequency_cm-1": 2729, "symmetry": "A′", "area_percent_of_strongest": 30, "kinetic_energy_and_motion": "H 92%; stretches O–H"}], "optical_modes_by_where_symmetry_allows_them": {"Raman and infrared": "12A′ + 9A″"}, "mean_electronic_permittivity": 2.62}, "structure": {"cell": {"a": 6.51, "b": 6.311, "c": 5.925, "beta": 109.51}, "sites": [["K", "2a", 0, 0, 0], ["H", "4b", 0.1734, 0.1906, 0.5808], ["P", "2a", 0.5003, 0, 0.5001], ["O", "2a", 0.2612, 0, 0.4854], ["O", "4b", 0.1133, 0.305, 0.6627], ["S", "2a", 0.5461, 0, 0.1871]], "relaxed_in": "r²SCAN", "starting_structure": "a measured one from the Crystallography Open Database"}, "ground_state": {"method": "r²SCAN", "program": "dft", "energy_above_hull_meV_per_atom": 0, "magnetic_order": "none"}, "notes_on_the_results": {"notes": ["The line at 448 cm⁻¹ is 77% as strong as the strongest, so the calculation's error could make them change places.", "In the vibration at 640 cm⁻¹, with the largest move of an atom taken as 0.1 Å, the first-order changes of length include 0.00 to +0.02 Å for P–O (1.53 to 1.58 Å long, and changing most at 1.53), +0.17 Å for P–S (1.97 Å long), −0.04 to 0.00 Å for K–O (2.81 to 3.04 Å long, and changing most at 2.81) and −0.05 to +0.01 Å for K–S (3.32 to 3.49 Å long, and changing most at 3.49).", "For the three strongest lines, the sites with at least 15% of the kinetic energy are: P (47%) and S (28%) in the A′ line at 640 cm⁻¹; O2 (45%) and S (39%) in the A′ line at 448 cm⁻¹; H (93%) in the A″ line at 2582 cm⁻¹. An element's sites are numbered in the structure's order.", "Polar modes are given at their transverse frequencies, with only the Raman area that is scattered within about 15 cm⁻¹ of those. Their longitudinal and oblique waves scatter at other frequencies, up to 2826 cm⁻¹, and are left out of the lines, the total and the shares.", "A separate calculation of its harmonic spectrum, by frozen waves, found no imaginary mode at its own wavevectors."]}, "run_times": {"this_property": ["r²SCAN DFPT Γ-point phonons, permittivity and Born charges with their ground state (8 atoms, 100 k-points, further k-points of its own for the field's response): 14 s on 16 vCPUs (AMD EPYC).", "r²SCAN DFPT Raman tensors and χ⁽²⁾ with their ground state (8 atoms, 48 k-points, 100-point k-mesh for the density and further k-points of its own for the field's response): 25 s on 16 vCPUs (Intel Xeon).", "Together these used 10 vCPU-minutes."]}}